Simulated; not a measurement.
{"formula": "SrF4", "space_group": "C2/m", "property": "Bader charges", "method": {"name": "r²SCAN, with Bader's analysis of the density", "program": "our DFT code", "known_error": "In our tests on over 100 crystals, our DFT code's and VASP's mean charges of an element differed by 0.01 e in the median, and by about 0.3 e at most, in perchlorates, where our DFT code's match a calculation with all the electrons."}, "notes": ["Sites are numbered by element in the order of the structure's list, and are given only where an element's atoms differ by 0.05 e or more.", "A Bader charge is not an oxidation state: in a salt it's usually smaller, and in an alloy it also counts how the atoms share the space.", "Our own script averages the atoms' charges, and gives any maximum of the density on a bond between two like atoms of a non-metal or metalloid to those atoms.", "The remaining notes are on the crystal's structure and ground state.", "The gap of a halide in r²SCAN is typically 25 to 35% too narrow, by our tests."], "values": {"mean_charges_e": {"Sr": 1.75, "F": -0.44}, "charges_of_unlike_sites_e": {"F1": -0.74, "F2": -0.14}, "mean_basin_volumes_Å3": {"Sr": 16.7, "F": 13.0}}, "structure": {"cell": {"a": 7.038, "b": 4.04, "c": 5.412, "beta": 116.79}, "sites": [["Sr", "2a", 0, 0, 0], ["F", "4i", 0.2731, 0, 0.8331], ["F", "4i", 0.4336, 0, 0.5798]], "relaxed_in": "r²SCAN", "starting_structure": "a calculated one from the Open Quantum Materials Database"}, "ground_state": {"method": "r²SCAN", "program": "our DFT code", "energy_above_hull_meV_per_atom": 78, "magnetic_order": "none"}, "notes_on_the_results": {"notes": ["The remaining notes are on the crystal's structure and ground state.", "The crystal's relaxation began in space group P-1 with 10 atoms in the primitive cell, and ended within 0.03 Å of the higher symmetry of space group C2/m."]}, "run_times": {"this_property": ["Our DFT code, r²SCAN single point with Bader charges (5 atoms, 567 k-points): 7 s on 4 vCPUs (AMD EPYC)."]}}